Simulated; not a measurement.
{"formula": "BaLa2In2O7", "space_group": "P4_2/mnm", "property": "surface energy and band edges", "of": {"face": "(1 0 1)", "termination": "LaO2, with InO at 0.20 Å beneath it as cut"}, "method": {"name": "r²SCAN on a slab, with HSE06 for the band edges that are marked so", "program": "dft", "known_error": "In our tests on ten faces, ionisation energies were on average 0.4 eV off in HSE06 and 0.8 in r²SCAN, and up to 1.1 and 1.7 too low (MgO), and seven faces' affinities 0.3 and 0.4 eV off on average, and up to 0.9 and 1.2; the surface energy is untested."}, "notes": ["The band edges are the crystal's own, and leave out the face's states in the gap.", "The slab is bare and stoichiometric. A learned potential (PET-OMat) chose its cut and starting positions, from which r²SCAN relaxed it, with its middle held. A reconstruction may have been missed.", "The remaining notes are on the crystal's structure and ground state.", "The gap in r²SCAN is typically 20 to 30% too narrow, by our tests."], "caution": "Some of these results are doubtful; see the notes after them.", "structure": {"cell": {"a": 5.942, "c": 20.798}, "sites": [["Ba", "4f", 0.2421, 0.2421, 0], ["La", "8j", 0.2257, 0.2257, 0.1846], ["In", "8j", 0.2424, 0.2424, 0.3989], ["O", "4e", 0, 0, 0.0914], ["O", "4e", 0, 0, 0.3679], ["O", "4g", 0.2969, 0.7031, 0], ["O", "8h", 0, 0.5, 0.1131], ["O", "8j", 0.3136, 0.3136, 0.29]], "relaxed_in": "r²SCAN", "starting_structure": "a measured one from the Crystallography Open Database", "slab": {"atoms": 144, "thickness_A": 17.1, "surface_cell": {"a": 5.94, "b": 21.63, "gamma": 90.0}}}, "values": {"surface_energy_J_per_m2": 1.66, "ionisation_energy_eV": 3.83, "electron_affinity_eV": 0.56, "ionisation_energy_hse06_eV": 4.39, "electron_affinity_hse06_eV": 0.3, "gap_at_face_eV": 2.09, "filled_surface_states_above_valence_top_eV": 0.27, "empty_surface_states_below_conduction_bottom_eV": 0.91, "tensile_surface_stress_averaged_over_directions_N_per_m": 0.2, "outer_atoms_move_out_from_slab_middle_A": {"O": {"least": -0.14, "greatest": 0.96}, "La": -0.17}}, "ground_state": {"method": "r²SCAN", "program": "dft", "energy_above_hull_meV_per_atom": 0, "magnetic_order": "none"}, "notes_on_the_results": {"notes": ["Relaxing forms new Ba–O bonds of 2.34 Å in place of severed ones.", "It moves Ba atoms by up to 2.4 Å, so the values are of a face that has rearranged, and may no longer end as it was cut.", "The lowest of the face's empty states lies only 1.47 eV under the vacuum level, and so may reach well outside the face.", "The cut breaks 9.3 La–O (2.31 to 2.58 Å), 6.2 Ba–O (2.76 to 3.16 Å) and 6.2 In–O (2.12 to 2.14 Å) bonds per nm², for the two new faces together.", "Another cut of this face, which the learned potential puts about as low or lower, wasn't calculated to the end or failed a check."]}, "run_times": {"this_property": ["The learned potential PET-OMat, first guess at the structure, which DFT may not use (48 atoms): 10 s on 4 vCPUs (Intel Xeon).", "The learned potential PET-OMat, screening and relaxations of candidate slabs, 4 runs: from 3.2 min (at most 128 atoms, 1 face) to 11 min (at most 200 atoms, 9 faces) on 16 vCPUs, summing to 23 min.", "r²SCAN single point, 13 runs: from 35 s (96 atoms, 3 k-points, cell with vacuum) to 8.0 min (144 atoms, 30 k-points, cell with vacuum) on 16 vCPUs (AMD EPYC), summing to 28 min.", "r²SCAN single point, 6 runs: from 33 s (48 atoms, 20 k-points) to 2.3 min (96 atoms, 4 k-points, cell with vacuum) on 4 vCPUs, summing to 5.9 min.", "r²SCAN relaxation in a fixed cell (48 atoms, 9 k-points, cell with vacuum, 5 steps): 2.6 min on 4 vCPUs (AMD EPYC 7R32).", "r²SCAN relaxation in a fixed cell, 5 runs (cell with vacuum): from 55 s (96 atoms, 3 k-points, 7 steps) to 2.1 min (144 atoms, 3 k-points, 7 steps) on 16 vCPUs (AMD EPYC), summing to 7.2 min.", "r²SCAN single point with band energies, 3 runs (cell with vacuum): from 2.2 min (96 atoms, 16 k-points, bands at 24 k-points) to 4.5 min (144 atoms, 4 k-points, bands at 14 k-points) on 16 vCPUs (AMD EPYC), summing to 11 min.", "r²SCAN single point with band energies (48 atoms, 16 k-points, bands at 1 k-point): 19 s on 4 vCPUs (Intel Xeon).", "HSE06 single point with band energies (48 atoms, 16 k-points, bands at 1 k-point): 33 s on 32 vCPUs (AMD EPYC).", "HSE06 single point, 3 runs (cell with vacuum): from 79 s (48 atoms, 9 k-points) to 5.0 min (96 atoms, 3 k-points) on 16 vCPUs (AMD EPYC), summing to 11 min.", "Together these used 22 vCPU-hours.", "These runs were for 5 cuts of its faces together."]}}